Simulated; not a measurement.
{"property": "XPS core-level shifts at a defect", "host": "monoclinic HfO₂", "formula": "HfO2", "space_group": "P2_1/c", "defect": "In on a site of Hf next to an interstitial Cu", "symbol": "In_Hf–Cu_i(+2)", "charge": 2, "series": ["Core-level shifts of In in monoclinic HfO₂", "Core-level shifts of the host's atoms around a guest on a site of Hf next to an interstitial Cu in monoclinic HfO₂"], "method": "Every value is calculated by DFT, and not measured, in the plane-wave PAW program VASP 6.6.1. The cell has 144 sites, on a lattice from r²SCAN in our DFT code, with one mean-value k-point, a cutoff of 410 eV, a finer grid for the density than usual and the PAW files Cu, Hf_sv_GW, In_d and O. The start is the lowest state of this charge in an earlier search of many sites, shapes and spins, in r²SCAN and HSE06. Its relaxation is in the meta-GGA r²SCAN, as a closed shell. That state's bonds, charges and core levels are used to choose at most three atoms, within 5.5 Å of the defect. On that structure, r²SCAN, the screened hybrid HSE06 and the GGA PBEsol give each one's binding energy as the difference of two total energies (ΔSCF), without and with a whole core hole. Its electron leaves the cell, the valence electrons relax, and the atoms and the other core electrons are held. The hole has no spin, and there is no spin–orbit coupling. Such an energy holds a constant of the PAW file, so only its shift is given, from a reference in the same supercell. Our own code aligns each cell with the perfect one by its far atoms' core levels, and takes out the potential of a charged defect's images, as Kumagai and Oba's point charges (Phys. Rev. B 89, 195205) in the crystal's calculated static permittivity. Bader charges are from critic2, with the smooth valence density summed in the whole density's basins, so they can differ from all-electron ones. The warm-ups start from neutral atoms' density, which in a charged cell draws a harmless warning from VASP's mixer (BRMIX).", "definitions": "A positive shift is to a higher binding energy. It's that between two peaks of one sample, with one Fermi level, in the limit of few defects. A defect that moves the Fermi level also moves all the peaks together, which isn't counted. A charged defect's own potential is counted, with no screening by free carriers or by a nearby defect of the other sign. The initial-state part is from the Kohn–Sham core level in the ground state, and the screening part is the rest, which is negative where the electrons screen the hole better than at the reference. The final state is the one that an SCF with a closed shell reached, and there are no satellites, widths or intensities. Few atoms lie beside a dilute defect, so a shift doesn't show that its peak could be seen. A small v is a vacancy.", "lab_check": "This method missed its lab check, whose mark was a mean miss of 25%. On 36 shifts of a host's atom with one or two known bonds changed, r²SCAN's mean miss was 0.63 eV, or 56% of the measured shifts' mean size (59% in HSE06 and 52% in PBEsol). Of the 34 that were measured at 0.3 eV or more, it gave 33 the right sign and 1 almost no shift, but it gave the smaller shift of Si–H in silicon the wrong sign. All are lines of O, C, Si, Ge or As, so no metal's line was checked, and none was measured at a lone defect in a bulk crystal. They are of the same bond at a surface, at an interface or in a film, where its strain, screening and charge differ. Our shift was too large in 13 of the 14 where our defect was charged (mostly O–H), and too small in 15 of the 22 where it was neutral. On 6 shifts between two forms of a guest, mostly in heavily doped or implanted samples, r²SCAN's mean miss was 2.55 eV (89%), with every sign right. Most of that miss is from two shifts in SiO₂ between forms of opposite charge, which it made about 2.5 times too large.", "known_error": "In our tests in r²SCAN, a cell about twice as large moved 35 shifts at 16 charged defects by a mean 0.02 eV (1.5% of their mean size) and at most 0.08, and 12 shifts at 6 neutral ones by a mean 0.04 eV (6%) and at most 0.15, at a deep defect in silicon. A cutoff of 600 eV with harder PAW files for the light elements moved 20 shifts by a mean 0.01 eV (0.7%). Like atoms' core levels in the perfect cells differ by up to 0.04 eV, and mostly by under 0.01, so a shift of under 0.1 eV means little. Searching 61 defects again, with three times the random moves, found a lower state at 7 of their 183 stable charges (4%).", "lines": [{"line": "In 3d", "atom": "In1", "which": "the defect's own In", "neighbours_in_r²SCAN": "7 O at 2.11 to 2.34 Å and 1 Cu at 2.56 Å", "Bader_charge_in_r²SCAN_e": 1.98, "against": "the line of In_Hf(-1) in the same crystal", "shift_eV": {"r²SCAN": 0.91, "HSE06": 0.97, "PBEsol": 0.85}, "agreement_between_methods": "The three methods agree on the sign. They span 0.12 eV, or 13% of their mean size.", "parts_in_r²SCAN_eV": {"initial_state": 0.99, "screening": -0.08}, "alignment_and_images_included_in_r²SCAN_eV": 0.64, "reference_sites_in_r²SCAN": [{"neighbours": "7 O at 2.10 to 2.39 Å", "Bader_charge_e": 2.02}]}, {"line": "Cu 2p", "atom": "Cu2", "which": "the defect's own Cu", "neighbours_in_r²SCAN": "4 O at 1.82 to 1.84 Å, 1 In at 2.56 Å and 1 Hf at 2.59 Å", "Bader_charge_in_r²SCAN_e": 1.15, "against": "the line of Cu_Hf(-3) in the same crystal", "no_value": {"r²SCAN": "With the core hole, the far atoms feel about half of the usual charge or less, by a rough test of ours. So unless a filled defect level is only polarised, the valence band may have given the defect much of an electron, leaving a hole spread over the cell, whose energy this cell can't give."}}, {"line": "O 1s", "atom": "O3", "which": "the O whose bonds the defect changes most, or one of several such, which is on or near a site of its own, 1.8 Å from the nearest part of the defect", "neighbours_in_r²SCAN": "1 Cu at 1.82 Å, 2 Hf at 2.15 to 2.22 Å and 1 In at 2.27 Å", "Bader_charge_in_r²SCAN_e": -1.14, "against": "the line of O on the same kind of site in the perfect crystal", "note": "With the hole the lowest empty level lies only 0.15 eV in r²SCAN and 0.13 eV in PBEsol above the highest filled one, at this k-point. So some charge may have fallen towards that hole, or another final state may lie close by, and this shift is less sure.", "shift_eV": {"r²SCAN": 1.05, "HSE06": 1.24, "PBEsol": 0.98}, "shift_from_the_mean_line_of_all_its_sites_eV": {"r²SCAN": 0.8, "HSE06": 0.98, "PBEsol": 0.74}, "agreement_between_methods": "The three methods agree on the sign. They span 0.26 eV, or 24% of their mean size.", "parts_in_r²SCAN_eV": {"initial_state": 1.67, "screening": -0.62}, "alignment_and_images_included_in_r²SCAN_eV": 0.46, "reference_sites_in_r²SCAN": [{"share": 0.5, "neighbours": "4 Hf at 2.14 to 2.25 Å", "Bader_charge_e": -1.36, "shift_from_the_mean_eV": 0.24}, {"is_this_atom's": true, "share": 0.5, "neighbours": "3 Hf at 2.04 to 2.14 Å", "Bader_charge_e": -1.3, "shift_from_the_mean_eV": -0.24}]}], "structure_in_r²SCAN": {"shape": "One In lies 0.32 Å from a 7-fold site of Hf, with 7 O at 2.11 to 2.34 Å and 1 Cu at 2.56 Å. One Cu lies between the sites, with 4 O at 1.82 to 1.84 Å, 1 In at 2.56 Å and 1 Hf at 2.59 Å. Those two atoms are 2.56 Å apart.", "largest_force_eV_per_Å": 0.03, "triplet_above_the_closed_shell_at_this_structure_and_k_point_eV": 1.26, "nearest_and_most_shifted_atoms": {"columns": "atom, x, y and z (Å from the defect's middle), Bader charge (e), and initial-state shift (eV; Cu 2p, Hf 4f, In 3d and O 1s) from its own site in the perfect crystal, or for one of the defect's own atoms from its reference", "rows": ["In1 -0.954 0.094 0.846 +1.98 +0.99", "Cu2 0.954 -0.094 -0.846 +1.15 +8.41", "O3 0.540 1.518 -0.099 -1.14 +1.67", "O4 1.075 -0.895 0.793 -1.16 +1.63", "O5 1.429 -1.679 -1.636 -1.17 +1.82", "O6 0.966 0.697 -2.506 -1.18 +1.78", "O7 -2.422 1.307 1.758 -1.34 +0.26", "O8 -1.869 -1.493 1.927 -1.33 +0.41", "O9 0.050 0.799 2.615 -1.29 +0.28", "O10 -1.367 -1.362 -0.755 -1.34 +0.34", "O11 -1.866 1.215 -0.992 -1.34 +0.22", "Hf12 2.916 -0.319 -2.526 +2.61 +0.59", "O13 3.317 1.140 -1.005 -1.36 +0.49", "Hf14 -0.329 2.359 -1.957 +2.66 +0.57", "Hf15 2.286 -2.562 0.237 +2.66 +0.62", "O16 3.801 -1.373 -0.811 -1.36 +0.53", "O17 3.765 1.215 -3.624 -1.34 +0.62", "O18 4.324 -1.480 -3.435 -1.34 +0.59"]}, "references": {"Cu_Hf(-3)": "One Cu lies 0.73 Å from a 7-fold site of Hf, with 4 O at 1.96 to 2.48 Å.", "In_Hf(-1)": "One In lies on a 7-fold site of Hf, with 7 O at 2.10 to 2.39 Å."}, "primitive_cell_Å": ["5.1136 0.0000 -0.0068", "0.0000 5.1816 0.0000", "-0.8647 0.0000 5.2237"], "supercell_matrix": [[-1, 2, -1], [1, 2, 1], [2, -1, -1]], "nearest_image_Å": 12.4}, "run_times": ["r²SCAN relaxation in VASP, with core levels and a triplet's single point, 3 runs (144 to 145 atoms): 818 to 3,014 s each on 16 vCPUs (AMD EPYC, Intel Xeon).", "r²SCAN relaxation of the perfect cell in VASP, with core levels (144 atoms): 401 s on 16 vCPUs (AMD EPYC).", "r²SCAN single point in VASP, and its Bader charges in critic2, 4 runs (144 to 145 atoms): 358 to 543 s each on 16 vCPUs (AMD EPYC, Intel Xeon).", "r²SCAN single points without a core hole and with each, in VASP, from a semilocal warm-up, 4 runs (144 to 145 atoms): 432 to 2,429 s each on 16 vCPUs (AMD EPYC, Intel Xeon).", "HSE06 single point without a core hole, in VASP, from a semilocal warm-up, 3 runs (144 to 145 atoms): 1,545 to 2,414 s each on 16 vCPUs (AMD EPYC, Intel Xeon).", "HSE06 single point with a core hole, in VASP, from a semilocal warm-up, 5 runs (144 to 145 atoms): 1,078 to 2,193 s each on 16 vCPUs (AMD EPYC, Intel Xeon).", "PBEsol single points without a core hole and with each, in VASP, from a semilocal warm-up, 3 runs (144 to 145 atoms): 318 to 933 s each on 16 vCPUs (AMD EPYC).", "PBEsol single point without a core hole, in VASP, from a semilocal warm-up (144 atoms): 178 s on 16 vCPUs (AMD EPYC)."]}